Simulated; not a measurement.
{"formula": "ZrI3", "space_group": "P6_3/mcm", "property": "electric field gradients and quadrupole couplings", "method": {"name": "r²SCAN+rVV10", "program": "dft", "known_error": "In our tests on 74 crystals, 83 quadrupole couplings of various elements lay typically 10% from the measured ones, and within 25% four times in five, though small ones can be far off."}, "notes": ["The gradients are for atoms at rest. Vzz is the tensor's principal value of largest size. A coupling is the size of eQVzz/h, for the isotope's tabulated quadrupole moment Q (Stone, IAEA, INDC(NDS)-0833, 2021).", "Spin–orbit coupling is left out, which can move the gradients at and beside I. In our tests it moved some heavy elements' by next to nothing, and Bi's in Bi₂Se₃ by over half."], "caution": "Some of these results are doubtful; see the notes after them.", "structure": {"cell": {"a": 7.32, "c": 6.521}, "sites": [["Zr", "2b", 0, 0, 0], ["I", "6g", 0.3295, 0, 0.25]], "relaxed_in": "r²SCAN+rVV10", "starting_structure": "a calculated one from the Materials Project"}, "values": {"sites": {"Zr": {"Vzz_1e21_V_per_m2": -10.6, "asymmetry": 0.0, "isotope": "91Zr", "quadrupole_coupling_size_MHz": 45.2, "highest_NQR_line_MHz": 13.6}, "I": {"Vzz_1e21_V_per_m2": -16.6, "asymmetry": 0.9, "Vzz_axis": "at right angles to c", "isotope": "127I", "quadrupole_coupling_size_MHz": 277, "highest_NQR_line_MHz": 74.4}}}, "ground_state": {"method": "r²SCAN+rVV10", "program": "dft", "energy_above_hull_meV_per_atom": 0, "magnetic_order": "none"}, "notes_on_the_results": {"notes": ["By Löwdin's projections, I's p orbital along the axis of Vzz holds 1.83 electrons, and the two across it 1.70 each on average. These counts move charge from anions to cations, so they compare only between sites with like neighbours, and to about 0.03 electron. In our tests an imbalance of under 0.2 electron followed the gradient poorly.", "At Zr, a coarser mesh of k-points may change the gradient by up to a quarter, or by 0.04 × 10²¹ V/m² where it is small.", "Where the asymmetry is near 1, Vzz's sign and axis say little."]}, "run_times": {"this_property": ["r²SCAN+rVV10 single point with electric field gradients, 2 runs (8 atoms): 12 s (810 k-points) and 15 s (1,573 k-points) on 16 vCPUs (AMD EPYC).", "r²SCAN+rVV10 single point (8 atoms, 392 k-points): 28 s on 4 vCPUs (AMD EPYC).", "Together these used 9.1 vCPU-minutes."]}}